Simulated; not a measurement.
{"formula": "Nd3S4", "space_group": "I-43d", "property": "electric field gradients and quadrupole couplings", "method": {"name": "r²SCAN", "program": "our DFT code", "known_error": "In our tests on 74 crystals, 83 quadrupole couplings of various elements lay typically 10% from the measured ones, and within 25% four times in five, though small ones can be far off."}, "notes": ["The gradients are for atoms at rest. Vzz is the tensor's principal value of largest size. A coupling is the size of eQVzz/h, for the isotope's tabulated quadrupole moment Q (Stone, IAEA, INDC(NDS)-0833, 2021).", "In our tests on five metals of lanthanides with 4f in the core, each relaxed in both codes, our DFT code's and VASP's gradients at atoms other than the lanthanide and Pt differed by up to a quarter, and small ones and their asymmetries by more.", "Any hyperfine field from the 4f moments of Nd is left out.", "The remaining notes are on the crystal's structure and ground state.", "Nd is calculated as trivalent, with its 4f electrons held in the core, so their moment and levels are left out. Its PAW file is pslibrary's, regenerated with an added f projector that was set by agreement with VASP."], "caution": "The crystal's structure or ground state is in some doubt; see the notes after the results.", "structure": {"cell": {"a": 8.588}, "sites": [["Nd", "12a", 0.375, 0, 0.25], ["S", "16c", 0.0739, 0.0739, 0.0739]], "relaxed_in": "r²SCAN", "starting_structure": "a calculated one from the Materials Project"}, "values": {"sites": {"Nd": {"Vzz_1e21_V_per_m2": null}, "S": {"Vzz_1e21_V_per_m2": 1.7, "asymmetry": 0.0, "Vzz_axis": "along ⟨111⟩", "isotope": "33S", "quadrupole_coupling_size_MHz": 2.85, "highest_NQR_line_MHz": 1.43}}}, "ground_state": {"method": "r²SCAN", "program": "our DFT code", "energy_above_hull_meV_per_atom": 39, "magnetic_order_without_4f_moments": "none"}, "notes_on_the_results": {"notes": ["In 10²¹ V/m², Vzz comes out as +6.88 (asymmetry 0.00) at Nd. That isn't given as a value, since the 4f electrons are frozen as a round shell, which leaves out their own gradient.", "Among the atoms of S, Vzz lies along 4 different directions.", "By Löwdin's projections, S's p orbital along the axis of Vzz holds 1.56 electrons, and the two across it 1.59 each on average. These counts move charge from anions to cations, so they compare only between sites with like neighbours, and to about 0.03 electron. In our tests an imbalance of under 0.2 electron followed the gradient poorly.", "The remaining notes are on the crystal's structure and ground state.", "Learned potentials relaxed some other structures of this formula and put them higher, and DFT didn't calculate them, so one may still be lower."]}, "run_times": {"this_property": ["Our DFT code, r²SCAN single point with electric field gradients, 2 runs (14 atoms): 19 s (9×9×9 k-mesh) and 23 s (7×7×7 k-mesh) on 4 vCPUs (AMD EPYC).", "Our DFT code, r²SCAN single point (14 atoms, 7×7×7 k-mesh): 20 s on 4 vCPUs (AMD EPYC).", "Together these used 4.1 vCPU-minutes."]}}